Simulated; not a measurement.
{"material": "amorphous As₂₃Sb₂₁S₅₆", "family": "chalcogenide glasses", "design": {"Ge": 0, "As": 23, "Sb": 21, "Si": 0, "Ga": 0, "chalcogens": {"S": 100}}, "nominal_atomic_percent": {"As": 23, "Sb": 21, "S": 56.0}, "method": "One small cell of this glass, which a learned potential quenched from the melt. r²SCAN-D3 in the DFT code relaxed the atoms without spin, in a cell whose volume the potential had set, and HSE06 was run on the result. A gap lies between a cell's highest filled and lowest empty levels at Γ. The gap without tail states leaves about four orbitals per hundred atoms out of each band. The formation energy is from the elements' crystals, with no correction. The quench is many orders of magnitude faster than any real melt's, and the glass has no hydrogen or pores, so a deposited film may be denser or lighter. This composition may crystallise or unmix when it is really melted. In tests r²SCAN-D3 lowered the potential's resting cells by 20 to 75 meV/atom, so the potential's structures are approximate. No glass with Sb and without Ge was compared with measurements. In such selenides this potential has given Sb four Se at 2.72 Å, where measured Ge–Ga–Sb–Se glasses have three at 2.58 Å, so this network may be its artefact.", "check_against_measurements": "None of these values has been checked against measurements.", "atoms_in_the_cell": {"As": 19, "S": 46, "Sb": 17}, "shows_crystalline_order": false, "formation_energy_ev_per_atom": -0.14, "r2scan_gap_ev": 1.22, "r2scan_gap_without_tail_states_ev": 1.824, "hse06_gap_ev": 1.628, "hse06_gap_without_tail_states_ev": 2.322, "relaxation": {"converged": true, "steps": 10, "energy_change_ev": -1.27, "largest_force_left_ev_per_angstrom": 0.046}, "structure_from_the_learned_potential": {"cubic_cell_side_angstrom": 13.195, "positions_angstrom": {"As": [[11.413, 6.066, 9.604], [1.344, 10.301, 9.049], [12.285, 12.96, 2.474], [8.815, 5.892, 4.33], [0.46, 11.58, 12.555], [3.208, 6.049, 1.24], [8.358, 8.599, 6.836], [9.302, 6.684, 12.065], [8.964, 4.498, 2.123], [0.944, 7.044, 7.663], [0.271, 1.49, 9.586], [2.721, 0.731, 9.12], [2.403, 3.168, 5.989], [2.369, 8.971, 10.994], [9.723, 2.797, 9.599], [9.401, 2.981, 12.164], [9.906, 8.052, 10.025], [6.627, 10.646, 0.477], [0.792, 6.516, 1.803]], "S": [[9.409, 12.768, 4.647], [5.933, 7.152, 11.865], [12.279, 8.253, 6.748], [2.426, 6.085, 12.303], [6.733, 4.187, 1.794], [2.4, 8.765, 7.754], [11.272, 1.727, 12.607], [0.767, 9.319, 12.56], [0.975, 6.476, 4.087], [7.776, 1.491, 12.441], [6.12, 1.212, 4.243], [12.677, 2.47, 7.747], [8.133, 7.369, 8.779], [0.24, 11.817, 3.964], [4.639, 1.251, 0.96], [6.32, 9.58, 6.693], [12.269, 11.812, 10.8], [9.846, 8.144, 0.497], [9.628, 0.477, 9.466], [6.708, 13.132, 7.178], [11.993, 11.306, 0.931], [7.576, 3.06, 9.0], [4.796, 3.546, 11.226], [8.791, 9.303, 3.528], [2.955, 11.755, 8.436], [0.923, 1.109, 1.637], [4.535, 3.302, 6.682], [3.199, 11.419, 1.328], [8.139, 12.011, 1.467], [3.508, 10.152, 4.694], [0.049, 4.471, 1.167], [9.404, 10.399, 7.703], [3.013, 0.426, 11.315], [9.418, 2.5, 2.898], [0.179, 7.196, 9.774], [4.026, 8.113, 1.634], [1.02, 3.453, 10.36], [4.031, 10.316, 11.65], [12.442, 12.113, 7.51], [10.886, 5.358, 5.024], [4.266, 6.708, 5.973], [11.306, 5.62, 11.834], [7.594, 10.494, 11.646], [7.654, 4.73, 5.863], [2.68, 3.402, 3.696], [2.207, 0.896, 5.983]], "Sb": [[8.065, 1.409, 5.757], [6.98, 1.694, 1.932], [5.324, 8.5, 4.692], [7.643, 8.31, 1.58], [11.953, 7.478, 4.383], [7.058, 0.708, 9.486], [4.24, 5.845, 10.602], [3.279, 0.254, 2.723], [10.274, 12.782, 11.967], [2.633, 2.765, 12.14], [5.346, 4.788, 4.874], [0.276, 3.061, 3.149], [11.163, 10.685, 5.991], [7.531, 11.415, 3.828], [5.878, 9.157, 10.415], [12.923, 0.713, 5.914], [2.236, 9.61, 2.656]]}}, "structure_relaxed_by_dft": {"cubic_cell_side_angstrom": 13.195, "positions_angstrom": {"As": [[11.646, 6.08, 9.394], [1.412, 10.451, 8.965], [12.311, 12.874, 2.62], [8.63, 5.777, 4.549], [0.383, 11.702, 12.585], [3.092, 6.011, 1.279], [8.549, 8.55, 6.847], [9.503, 6.523, 11.914], [9.073, 4.488, 2.436], [1.083, 7.225, 7.519], [0.255, 1.624, 9.504], [2.638, 0.886, 8.989], [2.162, 3.258, 5.913], [2.523, 9.283, 10.939], [9.65, 2.827, 9.723], [9.462, 2.934, 12.255], [10.077, 7.962, 9.96], [6.677, 10.284, 0.419], [0.685, 6.492, 1.854]], "S": [[9.369, 12.588, 4.645], [5.863, 7.137, 11.749], [12.384, 8.316, 6.677], [2.214, 6.184, 12.381], [6.887, 4.269, 1.849], [2.522, 8.917, 7.655], [11.354, 1.669, 12.496], [1.012, 9.5, 12.599], [0.777, 6.224, 4.121], [7.925, 1.377, 12.443], [6.102, 1.24, 4.389], [12.498, 2.63, 7.684], [8.247, 7.341, 8.783], [0.224, 11.675, 4.061], [4.536, 1.511, 1.145], [6.495, 9.459, 6.563], [12.216, 11.686, 10.802], [10.071, 8.06, 0.28], [9.499, 0.544, 9.511], [6.614, 13.147, 7.41], [11.884, 11.385, 0.936], [7.461, 3.13, 9.23], [4.729, 3.688, 11.419], [9.115, 9.303, 3.349], [2.985, 11.938, 8.341], [0.876, 1.049, 1.719], [4.254, 3.281, 6.744], [3.291, 11.499, 1.326], [7.918, 11.926, 1.364], [3.867, 10.106, 4.613], [13.116, 4.468, 1.168], [9.441, 10.392, 7.793], [2.805, 0.559, 11.248], [9.5, 2.436, 3.145], [0.361, 7.313, 9.642], [4.04, 8.024, 1.662], [1.211, 3.6, 10.104], [4.247, 10.595, 11.475], [12.13, 12.293, 7.401], [10.692, 5.314, 5.403], [4.326, 6.598, 5.834], [11.525, 5.485, 11.577], [7.737, 10.202, 11.596], [7.501, 4.456, 5.994], [2.657, 3.427, 3.624], [1.91, 1.003, 5.974]], "Sb": [[7.999, 1.331, 5.919], [7.038, 1.761, 2.039], [5.517, 8.294, 4.577], [7.974, 8.056, 1.562], [11.797, 7.307, 4.507], [6.913, 0.778, 9.723], [4.024, 5.898, 10.685], [3.271, 0.283, 2.771], [10.219, 12.772, 11.943], [2.504, 2.847, 12.122], [5.272, 4.502, 4.856], [0.259, 3.073, 3.121], [10.967, 10.808, 5.89], [7.56, 11.182, 3.701], [5.894, 9.166, 10.308], [12.631, 0.957, 5.896], [2.401, 9.652, 2.669]]}}, "run_times": ["a learned potential's quench at 0.5 K/ps in LAMMPS, 4 melts to a run, 4 runs (400 atoms): 4,699 to 6,970 s each on 4 vCPUs (AMD EPYC, Intel Xeon).", "a learned potential's quench of 6 small cells in LAMMPS (82 atoms): 250 s on 4 vCPUs (AMD EPYC).", "r²SCAN-D3 relaxation, 6 runs (81 to 82 atoms): 55 to 523 s each on 16 vCPUs (AMD EPYC, Intel Xeon).", "r²SCAN-D3 single point, 6 runs (81 to 82 atoms): 8 to 21 s each on 16 vCPUs (AMD EPYC, Intel Xeon).", "HSE06 single point, 6 runs (81 to 82 atoms): 20 to 62 s each on 16 vCPUs (AMD EPYC, Intel Xeon)."]}